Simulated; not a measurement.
{"formula": "Zr2As3Se", "space_group": "P4mm", "property": "electric field gradients and quadrupole couplings", "method": {"name": "r²SCAN", "program": "dft", "known_error": "In our tests on 74 crystals, 83 quadrupole couplings of various elements lay typically 10% from the measured ones, and within 25% four times in five, though small ones can be far off."}, "notes": ["The gradients are for atoms at rest. Vzz is the tensor's principal value of largest size. A coupling is the size of eQVzz/h, for the isotope's tabulated quadrupole moment Q (Stone, IAEA, INDC(NDS)-0833, 2021). A site's number counts its element's sites in the structure's order."], "caution": "Some of these results are doubtful; see the notes after them.", "structure": {"cell": {"a": 3.804, "c": 8.093}, "sites": [["Zr", "1a", 0, 0, 0], ["Zr", "1b", 0.5, 0.5, 0.4695], ["As", "1a", 0, 0, 0.3575], ["As", "2c", 0.5, 0, 0.7363], ["Se", "1b", 0.5, 0.5, 0.1137]], "relaxed_in": "r²SCAN", "starting_structure": "a calculated one from the Materials Project"}, "values": {"sites": {"Zr1": {"Vzz_1e21_V_per_m2": -6.5, "asymmetry": 0.0, "isotope": "91Zr", "quadrupole_coupling_size_MHz": 27.7, "highest_NQR_line_MHz": 8.3}, "Zr2": {"Vzz_1e21_V_per_m2": 1.07, "asymmetry": 0.0, "isotope": "91Zr", "quadrupole_coupling_size_MHz": 4.55, "highest_NQR_line_MHz": 1.36}, "As1": {"Vzz_1e21_V_per_m2": -1.36, "asymmetry": 0.0, "Vzz_axis": "along c (towards a neighbouring Zr)", "isotope": "75As", "quadrupole_coupling_size_MHz": 10.3, "highest_NQR_line_MHz": 5.13}, "As2": {"Vzz_1e21_V_per_m2": -19.2, "asymmetry": 0.02, "Vzz_axis": "along c", "isotope": "75As", "quadrupole_coupling_size_MHz": 144, "highest_NQR_line_MHz": 72.2}, "Se": {"Vzz_1e21_V_per_m2": -7.37, "asymmetry": 0.0}}}, "ground_state": {"method": "r²SCAN", "program": "dft", "energy_above_hull_meV_per_atom": 37, "magnetic_order": "none"}, "notes_on_the_results": {"notes": ["At As1, a coarser mesh of k-points changes the gradient by 11%.", "By Löwdin's projections, As1's p orbital along the axis of Vzz holds 1.30 electrons, and the two across it 1.27 each on average; As2's p orbital along the axis of Vzz holds 1.35 electrons, and the two across it 1.05 each on average. These counts move charge from anions to cations, so they compare only between sites with like neighbours, and to about 0.03 electron. In our tests such counts followed large changes of a gradient, but not always those of about 10%.", "At Zr1, Zr2 and Se, a coarser mesh of k-points may change the gradient by up to a quarter, or by 0.04 × 10²¹ V/m² where it is small."]}, "run_times": {"this_property": ["r²SCAN single point with electric field gradients (6 atoms, 3,150 k-points): 18 s on 16 vCPUs (AMD EPYC).", "r²SCAN single point with electric field gradients (6 atoms, 1,568 k-points): 38 s on 4 vCPUs (AMD EPYC).", "r²SCAN single point (6 atoms, 726 k-points): 28 s on 4 vCPUs (AMD EPYC).", "Together these used 9.2 vCPU-minutes."]}}